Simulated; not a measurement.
{"formula": "ZnPdF6", "space_group": "R-3", "property": "elastic stiffness", "method": {"name": "r²SCAN, from the stresses under strains of about 1% with the atoms relaxed, at 0 K", "program": "dft", "known_error": "In our tests of r²SCAN on semiconductors and insulators without moments, the bulk modulus was typically 6% from the measured one (167 crystals), and the shear modulus 4%, mostly too high (57)."}, "notes": ["The constants are the independent ones, in Voigt's notation, with x along a and y in the plane of a and b.", "The first three moduli are a polycrystal's, as Hill's means of Reuss's and Voigt's bounds, and they give the sound speeds and the Debye temperature. The hydrostatic bulk modulus is a single crystal's, in the limit of zero pressure. The minimum conductivity is Cahill's estimate of what vibrations alone would carry in the same solid fully disordered, at high temperature, and isn't the crystal's.", "An elastically stable crystal can still have unstable vibrations.", "The remaining notes are on the crystal's structure and ground state.", "In our tests on compounds of Rh, Ir, Pd, Pt or Au with oxygen or a halogen, the gap in r²SCAN was typically 30 to 50% narrower than HSE06's, which may itself be too wide."], "caution": "Some of these results are doubtful; see the notes after them.", "values": {"bulk_modulus_GPa": 41.8, "shear_modulus_GPa": 29.6, "young_modulus_GPa": 71.8, "poisson_ratio": 0.21, "elastically_stable": true, "elastic_constants_GPa": {"C11": 69.0, "C12": 7.2, "C13": 39.3, "C33": 101, "C44": 46.9, "C14": -19.7, "C15": -2.8}, "density_g_per_cm3": 4.91, "hydrostatic_bulk_modulus_GPa": 38.0, "bulk_modulus_bounds_GPa": [38.0, 45.6], "shear_modulus_bounds_GPa": [24.1, 35.1], "universal_anisotropy_index": 2.5, "bulk_over_shear_modulus": 1.41, "young_moduli_along_x_y_z_GPa": [45.2, 45.2, 60.0], "linear_compressibilities_along_x_y_z_per_TPa": [13.4, 13.4, -0.53], "longitudinal_sound_speed_km_per_s": 4.07, "transverse_sound_speed_km_per_s": 2.46, "mean_sound_speed_km_per_s": 2.71, "debye_temperature_K": 352, "minimum_lattice_thermal_conductivity_W_per_m_K": 0.95}, "measured": ["Measured: density 4.9 g/cm³ (LiSbF6 type, X-ray)."], "structure": {"cell": {"a": 4.953, "c": 13.65}, "sites": [["Zn", "3a", 0, 0, 0], ["Pd", "3b", 0, 0, 0.5], ["F", "18f", 0.0102, 0.3594, 0.2485]], "relaxed_in": "r²SCAN", "starting_structure": "a measured one from the Crystallography Open Database"}, "ground_state": {"method": "r²SCAN", "program": "dft", "energy_above_hull_meV_per_atom": 0, "magnetic_order": "none"}, "notes_on_the_results": {"notes": ["The crystal is so anisotropic that its polycrystal's shear modulus, and what follows from that, is only a rough guide."]}, "run_times": {"this_property": ["r²SCAN relaxation in a fixed cell for the elastic constants, 4 runs (8 atoms, 6×6×6 k-mesh): from 10 s (4 steps) to 23 s (5 steps) on 16 vCPUs, summing to 66 s.", "r²SCAN relaxation in a fixed cell for the elastic constants (8 atoms, 6×6×6 k-mesh, 2 steps): 11 s on 4 vCPUs (AMD EPYC).", "Together these used 18 vCPU-minutes."]}}